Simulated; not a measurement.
{"formula": "CsErSiS4", "space_group": "P2_12_12_1", "property": "electronic permittivity and Born charges", "method": {"name": "HSE06 perturbation theory, with the ions held, on the structure from r²SCAN+rVV10", "program": "our DFT code", "known_error": "In our tests of HSE06 on 19 crystals without moments, the electronic permittivity was typically 2% from the measured one, and at worst 35% too low, but no tested crystal had 4f in the core."}, "notes": ["The indices and the reflectance, at normal incidence, hold well below the gap and above the vibrations, and the polarisability is by Clausius and Mossotti's relation. A single permittivity is a mean over directions, and the single index and the reflectance follow from the mean electronic permittivity. The principal indices are listed lowest first, and the birefringence is their spread.", "Tensors have x along a and y in the plane of a and b, and a Born tensor is that of the atom at its site's listed position, with a row for each direction of the field. An element's sites are numbered in the structure's order.", "The structure's stability wasn't tested in HSE06.", "The remaining notes are on the crystal's structure and ground state.", "Er is calculated as trivalent, with its 4f electrons held in the core, so their moment and levels are left out. Its PAW file is pslibrary's, regenerated with an added f projector that was set by agreement with VASP.", "The gap in r²SCAN+rVV10 is usually too narrow, but the 4f levels that are left out, above all Pr's and Tb's, can really lie inside a wide gap, and make the real one narrower still."], "structure": {"cell": {"a": 6.267, "b": 6.633, "c": 17.537}, "sites": [["Cs", "4a", 0.001, 0.0102, 0.0309], ["Er", "4a", 0.2078, 0.5186, 0.7281], ["Si", "4a", 0.2098, 0.0205, 0.3324], ["S", "4a", 0.0571, 0.5155, 0.0955], ["S", "4a", 0.0641, 0.7465, 0.8528], ["S", "4a", 0.1021, 0.2459, 0.8437], ["S", "4a", 0.1055, 0.0769, 0.2196]], "relaxed_in": "r²SCAN+rVV10", "starting_structure": "a measured one from the Crystallography Open Database"}, "values": {"electronic_permittivity": 4.2, "refractive_index": 2.05, "principal_refractive_indices": [1.935, 2.088, 2.123], "birefringence": 0.188, "reflectance_below_the_gap": 0.119, "electronic_polarisability_Å3_per_formula_unit": 22.5, "electronic_permittivity_tensor": [[4.51, 0, 0], [0, 4.36, 0], [0, 0, 3.75]], "born_charges_e": [{"site": "Cs", "mean": 1.46, "tensor": [[1.17, -0.01, -0.02], [-0.01, 1.29, 0.04], [-0.01, 0.05, 1.92]]}, {"site": "Er", "mean": 3.31, "tensor": [[4.19, -0.03, 0.18], [-0.07, 3.55, -0.04], [-0.09, 0.16, 2.19]]}, {"site": "Si", "mean": 2.37, "tensor": [[3.01, -0.08, 0.05], [-0.04, 2.48, -0.41], [-0.31, -0.05, 1.61]]}, {"site": "S1", "mean": -1.77, "tensor": [[-2.32, 0.07, 0.17], [0.11, -1.18, 0.03], [0.29, 0.07, -1.79]]}, {"site": "S2", "mean": -1.75, "tensor": [[-1.9, -0.04, 0.01], [-0.05, -2.07, -0.2], [-0.02, -0.07, -1.29]]}, {"site": "S3", "mean": -1.83, "tensor": [[-1.95, 0.1, -0.2], [0.11, -2.32, 0.27], [-0.12, 0.18, -1.2]]}, {"site": "S4", "mean": -1.79, "tensor": [[-2.2, -0.36, -0.23], [-0.37, -1.75, 0.4], [-0.14, 0.21, -1.44]]}]}, "ground_state": {"method": "r²SCAN+rVV10", "program": "our DFT code", "energy_above_hull_meV_per_atom": 0, "magnetic_order_without_4f_moments": "none"}, "notes_on_the_results": {"notes": ["The field's first k-mesh was too coarse, so HSE06's response is from a finer one."]}, "run_times": {"this_property": ["Our DFT code, HSE06 single point (28 atoms, 9 k-points): 4.1 min on 16 vCPUs (Intel Xeon).", "Our DFT code, HSE06 DFPT permittivity and Born charges with their ground state, 2 runs (28 atoms): 12 min (9 k-points) and 3.2 h (18 k-points) on 32 vCPUs.", "Our DFT code, r²SCAN DFPT permittivity and Born charges with their ground state, 2 runs (28 atoms): 2.0 min (9 k-points) and 6.0 min (18 k-points, 4×4×4 k-mesh for the field's response in a reduced basis) on 16 vCPUs.", "Together these used 110 vCPU-hours."]}}